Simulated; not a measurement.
{"formula": "YPdGa5", "space_group": "P4/mmm", "property": "orbital make-up of the electronic states", "method": {"name": "r²SCAN, with Löwdin's projections of the states", "program": "our DFT code", "known_error": "In our tests on 61 crystals, our DFT code and VASP agreed within 0.05 eV on a centre and 1 point on a share nine times in ten, but another choice of orbitals often changes a share by 10 to 60% of itself, and typically moves a centre by 0.1 eV, or by 0.3 for an early metal's d and 0.7 for a metal's p."}, "notes": ["Our DFT code projects the states on free atoms' orbitals, made orthogonal by Löwdin's method, and our own script averages over energy, so counts and shares are approximate.", "A shell's centre is the mean energy of the middle 80% of its filled states, over all its element's atoms, and its marks are the means around their 10% and 90% points. Its count includes its share of the bonds, so a formally empty shell has one too.", "Energies are from the Fermi level, and states are counted down to −12 eV, or −17 for Y 4d, Ga 4s and Ga 4p. A shell may have gaps between its marks, so its centre is a mean and needn't be a level. Weight in a distant band can pull a mark far out, and the centre too.", "Densities of states are of both spins, and are converged to about 5%, except beside narrow peaks and in dips. Those at the Fermi level are averaged over about 0.1 eV, so beside a steep edge they take in its tail.", "The rest of the states lies in shells that aren't named, such as most elements' outer s, or in no orbital, as between the atoms. Most metals' empty p shells aren't projected on, so their neighbours' counts and shares take in part of that weight.", "The d shell of Y is wide enough to take in part of the neighbours' states, so its weight in the filled states and at the Fermi level can be too high."], "values": {"filled_shells": {"Y 4d": {"electrons_per_atom": 2.4, "centre_eV": -3.11, "lower_mark_eV": -7.2, "upper_mark_eV": -0.7}, "Pd 4d": {"electrons_per_atom": 9.2, "centre_eV": -4.45, "lower_mark_eV": -6.1, "upper_mark_eV": -2.7}, "Ga 4s": {"electrons_per_atom": 1.1, "centre_eV": -6.57, "lower_mark_eV": -9.5, "upper_mark_eV": -2.1}, "Ga 4p": {"electrons_per_atom": 1.9, "centre_eV": -3.7, "lower_mark_eV": -8.2, "upper_mark_eV": -0.9}}, "states_at_the_fermi_level_per_eV_per_atom": 0.34, "mean_states_per_eV_per_atom_in_ranges_from_the_fermi_level": {"−1.5 to 0 eV": 0.3, "−0.3 to 0 eV": 0.31, "0 to 0.3 eV": 0.36, "0 to 1.5 eV": 0.38}, "shares_at_the_fermi_level_percent": {"Ga 4p": 52, "Ga 4s": 19, "Y 4d": 18, "Pd 4d": 8, "the rest": 3}, "states_at_the_fermi_level_per_eV_per_atom_of_its_element": {"Y 4d": 0.42, "Pd 4d": 0.2, "Ga 4s": 0.089, "Ga 4p": 0.25}}, "structure": {"cell": {"a": 4.351, "c": 6.793}, "sites": [["Y", "1a", 0, 0, 0], ["Pd", "1b", 0, 0, 0.5], ["Ga", "1c", 0.5, 0.5, 0], ["Ga", "4i", 0, 0.5, 0.2982]], "relaxed_in": "r²SCAN", "starting_structure": "a calculated one from the Alexandria database"}, "ground_state": {"method": "r²SCAN", "program": "our DFT code", "energy_above_hull_meV_per_atom": 25, "magnetic_order": "none"}, "notes_on_the_results": {"notes": ["Within 1.5 eV of the Fermi level the density of states, per eV and atom and averaged over about 0.1 eV, is highest (0.44) at +1.35 eV. Within 1.5 eV of the Fermi level it is lowest (0.26) at −0.50 eV."]}, "run_times": {"this_property": ["Our DFT code, r²SCAN single point with density of states (7 atoms, 384 k-points, 2,250-point k-mesh for the density of states): 36 s on 4 vCPUs (AMD EPYC)."]}}